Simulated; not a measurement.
{"formula": "Sr3Sb5", "space_group": "P-1", "property": "relaxed structure and formation energy", "method": {"name": "r²SCAN+rVV10", "program": "dft"}, "notes": ["DFT took every step of the relaxation. No distortion of lower symmetry was looked for, except any that an order of spins or orbitals brings, so the crystal may be unstable against one.", "The values with spin–orbit coupling rest on a further run, with no atom moved. All the others leave it out.", "The hull is built from a list of measured and predicted phases of these elements, in the same method. Most of those were relaxed by a learned potential and then loosely by DFT, which in a few left the potential's cell as it was.", "The states at the Fermi level are averaged over about 0.1 eV.", "A label such as Sr1 counts that element's sites, in the structure's order.", "The formation energy is relative to fcc Sr (ferromagnetic in r²SCAN+rVV10, unlike the real metal; the moments lower that metal by about 8 meV per Sr atom) and rhombohedral Sb.", "Our list of phases has no other structure of this formula, so none was compared."], "caution": "Some of these results are doubtful; see the notes after them.", "values": {"formation_energy_eV_per_atom": -0.837, "energy_above_hull_meV_per_atom": 76, "cohesive_energy_eV_per_atom": 3.31, "band_gap_eV": 0.0, "states_at_fermi_level_per_eV_per_atom": 0.34, "unenhanced_sommerfeld_coefficient_mJ_per_K2_per_mol_of_atoms": 0.79, "density_g_per_cm3": 5.47, "volume_Å3_per_atom": 33.08, "magnetic_order": "none", "formation_energy_with_spin_orbit_eV_per_atom": -0.841, "band_gap_with_spin_orbit_eV": 0.0, "states_at_fermi_level_with_spin_orbit_per_eV_per_atom": 0.33, "dimensions_of_bonding": 3, "is_polar": false, "nearest_neighbours_Å": {"Sb–Sb": 2.9, "Sr–Sb": 3.32}, "neighbours": {"Sr1": "10 Sb (8 at 3.35 to 3.62 and 2 at 4.09 Å)", "Sr2": "8 Sb (6 at 3.42 to 3.46 and 2 at 3.93 Å) [2 more Sb at 4.14 Å]", "Sr3 and Sr4": "9 Sb at 3.32 to 3.96 Å", "Sb1": "3 Sb (1 at 2.90, 1 at 3.07 and 1 at 3.39 Å) and 6 Sr at 3.33 to 3.93 Å", "Sb2": "3 Sb (1 at 2.90, 1 at 3.06 and 1 at 3.24 Å) and 5 Sr at 3.34 to 3.91 Å [1 more Sb at 3.81 Å]", "Sb3": "3 Sb (1 at 3.03, 1 at 3.06 and 1 at 3.11 Å) and 4 Sr at 3.32 to 3.42 Å", "Sb4": "4 Sb at 3.01 to 3.63 Å and 6 Sr at 3.42 to 3.81 Å", "Sb5": "4 Sb at 3.03 to 3.63 Å and 6 Sr (4 at 3.39 to 3.44 and 2 at 3.96 to 4.09 Å)"}, "lowest_mixture_of_other_formulas": [{"formula": "Sr2Sb3", "space_group": "P2_1/c", "share_of_atoms": 0.625, "formation_energy_eV_per_atom": -0.97, "structure_is_from": "the Materials Project"}, {"formula": "SrSb2", "space_group": "P2_1/m", "share_of_atoms": 0.375, "formation_energy_eV_per_atom": -0.818, "structure_is_from": "the Materials Project"}], "energy_above_that_mixture_meV_per_atom": 76}, "structure": {"cell": {"a": 6.745, "b": 9.169, "c": 9.228, "alpha": 86.59, "beta": 69.65, "gamma": 81.59}, "sites": [["Sr", "1a", 0, 0, 0], ["Sr", "1f", 0.5, 0, 0.5], ["Sr", "2i", 0.0089, 0.6827, 0.6376], ["Sr", "2i", 0.4751, 0.679, 0.1759], ["Sb", "2i", 0.0509, 0.9234, 0.3455], ["Sb", "2i", 0.0628, 0.3317, 0.7638], ["Sb", "2i", 0.2464, 0.6537, 0.9025], ["Sb", "2i", 0.4384, 0.373, 0.4367], ["Sb", "2i", 0.4613, 0.1124, 0.1488]], "relaxed_in": "r²SCAN+rVV10", "before_relaxation": {"source": "a calculated one from the Alexandria database", "space_group": "P-1", "cell": {"a": 6.79, "b": 9.198, "c": 9.322, "alpha": 87.29, "beta": 70.27, "gamma": 82.15}, "sites": [["Sr", "1a", 0, 0, 0], ["Sr", "1f", 0.5, 0, 0.5], ["Sr", "2i", 0.0113, 0.6835, 0.6343], ["Sr", "2i", 0.4737, 0.679, 0.1746], ["Sb", "2i", 0.0535, 0.9249, 0.3442], ["Sb", "2i", 0.0631, 0.334, 0.7642], ["Sb", "2i", 0.242, 0.6517, 0.9029], ["Sb", "2i", 0.4398, 0.3719, 0.4342], ["Sb", "2i", 0.4614, 0.1124, 0.1498]]}}, "notes_on_the_results": {"notes": ["Started from a learned potential's guess instead, DFT relaxes the crystal into another form, which isn't clearly lower.", "No moments survive from a start with parallel spins."], "on_the_method": {"known_error": "On compounds with a large volume per atom in our tests, it missed measured formation enthalpies by 0.06 eV per atom and volumes by 1.7% on average. Its competing phases and elements may have used any of our builds. Put on one zero, their energies agreed within 0.13 meV per atom in nine of ten, but about one magnetic run in fifty ended in another state."}}, "run_times": {"relaxation_and_ground_state": ["The learned potential PET-MAD, first guess at the structure, which DFT may not use (16 atoms): 13 s on 4 vCPUs (AMD EPYC).", "r²SCAN+rVV10 single point, 8 runs (16 atoms): from 9 s (80 k-points, light settings) to 42 s (196 k-points) on 16 vCPUs, summing to 2.9 min.", "r²SCAN+rVV10 relaxation, 3 runs (16 atoms): from 15 s (36 k-points, 5 steps) to 52 s (80 k-points, 9 steps) on 16 vCPUs, summing to 1.8 min.", "r²SCAN+rVV10 single point with band energies (16 atoms, 96 k-points, bands at 250 k-points): 41 s on 16 vCPUs (AMD EPYC).", "r²SCAN+rVV10 single point with density of states (16 atoms, 45 k-points, 360-point k-mesh for the density of states): 18 s on 16 vCPUs (AMD EPYC).", "r²SCAN+rVV10+SOC single point with density of states (16 atoms, 45 k-points, 360-point k-mesh for the density of states): 1.9 min on 16 vCPUs (AMD EPYC).", "Together these used 2.0 vCPU-hours."]}}